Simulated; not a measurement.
{"formula": "Mg3Pd2Zn4", "space_group": "C2/m", "property": "electric field gradients and quadrupole couplings", "method": {"name": "r²SCAN", "program": "our DFT code", "known_error": "In our tests on 74 crystals, 83 quadrupole couplings of various elements lay typically 10% from the measured ones, and within 25% four times in five, though small ones can be far off."}, "notes": ["The gradients are for atoms at rest. Vzz is the tensor's principal value of largest size. A coupling is the size of eQVzz/h, for the isotope's tabulated quadrupole moment Q (Stone, IAEA, INDC(NDS)-0833, 2021). A site's number counts its element's sites in the structure's order.", "The gradient at Pd is what is left of large parts that cancel. In our repeats of gradients over 0.3 × 10²¹ V/m² that passed our other checks, our DFT code's and VASP's sizes differed by over a quarter at 3 of 36 sites of Pd and 12 of 55 of Pt."], "caution": "Some of these results are doubtful; see the notes after them.", "values": {"sites": {"Mg1": {"Vzz_1e21_V_per_m2": -2.55, "asymmetry": 0.79, "isotope": "25Mg", "quadrupole_coupling_size_MHz": 12.3, "highest_NQR_line_MHz": 3.36}, "Mg2": {"Vzz_1e21_V_per_m2": -0.69, "asymmetry": 0.29, "isotope": "25Mg", "quadrupole_coupling_size_MHz": 3.34, "highest_NQR_line_MHz": 0.986}, "Pd": {"Vzz_1e21_V_per_m2": -2.1, "asymmetry": 0.76, "isotope": "105Pd", "quadrupole_coupling_size_MHz": 33.5, "highest_NQR_line_MHz": 9.21}, "Zn1": {"Vzz_1e21_V_per_m2": 3.05, "asymmetry": 0.92, "Vzz_axis": "at 64° to its shortest bond (to Zn)", "isotope": "67Zn", "quadrupole_coupling_size_MHz": 9.01, "highest_NQR_line_MHz": 2.41}, "Zn2": {"Vzz_1e21_V_per_m2": 5.27, "asymmetry": 0.2, "Vzz_axis": "at 74° to its shortest bond (to Zn)", "isotope": "67Zn", "quadrupole_coupling_size_MHz": 15.5, "highest_NQR_line_MHz": 4.62}}}, "structure": {"cell": {"a": 9.547, "b": 4.4, "c": 7.201, "beta": 105.61}, "sites": [["Mg", "2a", 0, 0, 0], ["Mg", "4i", 0.451, 0, 0.6773], ["Pd", "4i", 0.2426, 0, 0.284], ["Zn", "4i", 0.1335, 0, 0.585], ["Zn", "4i", 0.2982, 0, 0.9484]], "relaxed_in": "r²SCAN", "starting_structure": "a calculated one from the Alexandria database"}, "ground_state": {"method": "r²SCAN", "program": "our DFT code", "energy_above_hull_meV_per_atom": 56, "magnetic_order": "none"}, "notes_on_the_results": {"notes": ["At Mg1, Mg2 and Pd, a coarser mesh of k-points may change the gradient by up to a quarter, or by 0.04 × 10²¹ V/m² where it is small.", "Where the asymmetry is near 1, Vzz's sign and axis say little."]}, "run_times": {"this_property": ["Our DFT code, r²SCAN single point with electric field gradients, 2 runs (9 atoms): 13 s (1,280 k-points) and 31 s (3,072 k-points) on 16 vCPUs (AMD EPYC)."]}}